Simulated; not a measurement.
{"material": "P6₃/mmc Hf(0001) on Pm-3m TaIr₃(111)", "family": "joints between two conductors", "design": {"substrate": "TaIr3", "film": "Hf", "fit": 1}, "method": "One abrupt interface between two stoichiometric slabs in vacuum, at 0 K, with the film strained to the substrate. Indices are on the axes of each space group's standard setting. Each crystal was relaxed beforehand in r²SCAN+rVV10 in VASP. The learned potential PET-MAD ranked its faces and endings, and with D3 chose the arrangement, and but for magnetic metals and some other magnets set the film's thinning and inner displacements and each slab's far face, which DFT holds as they are. r²SCAN+rVV10 in our DFT code (PAW, 480 eV, dipole correction) relaxed up to 6 Å on each side of the interface, and the same atoms of each slab alone, for up to three pairs of endings. The values are those of the pair with the highest work of separation less the cost of its two cuts, which is the potential's less what the bare slabs gain in DFT.", "check_against_measurements": {"summary": "The works were compared with published values for 30 pairs. The 6 pairs of solid elements, whose values rest on estimated surface energies, were 0.27 J/m² off (root mean square), but the 24 of a metal on a carbide, nitride or boride, mostly measured as liquid drops and then raised by 28% (the median by which the solid metals' calculated surface energies exceed their liquids' measured surface tensions), were 1.3 J/m² too high on average, and their differences hardly beat predicting none (1.15 against 1.26 J/m²). The work functions of 41 faces, nearly all of elements, were 0.31 eV off, and 0.11 eV too low on average. Works between other compounds, and the distance, are unchecked. About a fifth of the library was added after this comparison: most of its magnets, ordered alloys and semimetals, every crystal of over 24 atoms, and those with Pr, Nd or a noble gas.", "properties": {"work of separation": {"bar": "missed, with an error in a change of 1.18 J/m², against a bar of 0.45 and 1.44 for predicting no change", "least_change_taken_as_resolved": "1.45 J/m²"}, "contact potential": {"bar": "missed, with an error in a change of 0.41 eV, against a bar of 0.30 and 0.82 for predicting no change", "least_change_taken_as_resolved": "0.45 eV"}}}, "warnings": ["Nothing tests how far the two crystals would react in time, or whether this interface could be grown. Other faces, endings or oxygen contents can give very different values."], "substrate": {"formula": "TaIr3", "space_group": "Pm-3m", "lattice_lengths_A": [3.886, 3.886, 3.886], "face": "(111)", "cells_in_the_ending": 1, "outer_planes_before_relaxing": "TaIr₃, TaIr₃ at 2.2 Å", "on_the_relaxed_bare_face": "each element's outermost atom lies at a depth of 0.0 Å for Ir and 0.0 Å for Ta", "bare_work_function_eV": 5.44}, "film": {"formula": "Hf", "space_group": "P6_3/mmc", "lattice_lengths_A": [3.183, 3.183, 5.022], "face": "(0001)", "cells_in_the_ending": 1, "outer_planes_before_relaxing": "Hf, Hf at 2.5 Å", "note": "The lattice lengths are the unstrained crystal's, and the bare levels the strained film's.", "bare_work_function_eV": 4.64}, "fit": "3 cells of Hf(0001) on 1 of TaIr₃(111), with [01-10] along [10-1], in 26.2 Å² and 39 atoms; the film is strained by −0.3% and −0.3% in the plane and +0.1% along its normal", "values": {"work_of_separation_J_per_m2": 5.38, "shortest_distance_across_A": 2.6, "contact_potential_eV": -0.8}, "standard_errors": {}, "definitions": {"work_of_separation_J_per_m2": "The energy to part the interface into two relaxed slabs, with the film still strained.", "shortest_distance_across_A": "The shortest distance between an atom of the substrate and one of the film.", "contact_potential_eV": "The film's work function less the substrate's, on the bare faces that join."}, "search": ["the learned potential PET-MAD, with D3's dispersion, relaxed 32 placings, and has a work of separation of 5.41 J/m² for this one", "TaIr₃ ends, before relaxing and in one cell of its face, in TaIr₃, TaIr₃ at 2.2 Å", "Hf ends, before relaxing and in one cell of its face, in Hf, Hf at 2.5 Å"], "other_endings": [], "bonding": "shortest distance across 2.60 Å (Hf–Ir, the film's atom first); contacts within 1.17 times their covalent radii and 0.7 Å of both atoms' shortest: Hf–Ir 11.5 per nm² at 2.60 Å, Hf–Ta 11.5 per nm² at 3.12–3.13 Å", "structure": {"cell_A": [[5.496, 0.0, 0.0], [-2.748, 4.759, 0.0], [0.0, 0.0, 38.4]], "symbols": "Ta Ir Ir Ir Ta Ir Ir Ir Ta Ir Ir Ir Ta Ir Ir Ir Ta Ir Ir Ir Ta Ir Ir Ir Hf Hf Hf Hf Hf Hf Hf Hf Hf Hf Hf Hf Hf Hf Hf", "substrate_atoms": 24, "positions_from_the_learned_potential_A": [[2.75, 1.58, 7.42], [-1.36, 3.95, 7.38], [0.0, 1.61, 7.38], [1.36, 3.95, 7.38], [-0.0, 3.17, 9.51], [4.12, 0.79, 9.58], [2.75, 3.17, 9.58], [1.37, 0.79, 9.58], [2.75, 4.76, 11.83], [1.37, 2.38, 11.83], [0.0, 4.76, 11.83], [4.12, 2.38, 11.83], [2.75, 1.59, 14.01], [-1.38, 3.96, 14.07], [0.01, 1.59, 14.07], [1.37, 3.97, 14.07], [0.0, 3.17, 16.42], [4.13, 0.83, 16.29], [2.71, 3.16, 16.28], [1.4, 0.77, 16.29], [2.75, 4.76, 18.43], [1.33, 2.27, 18.62], [2.86, 0.01, 18.62], [4.05, 2.47, 18.62], [-0.91, 4.76, 31.02], [0.01, 3.17, 28.59], [1.84, 0.0, 26.03], [0.01, 3.17, 23.51], [-0.96, 4.74, 20.99], [-0.91, 1.58, 31.02], [-2.74, 4.76, 28.59], [-0.9, 1.59, 26.03], [-2.73, 4.76, 23.53], [-0.86, 1.55, 20.99], [1.84, 3.17, 31.02], [2.76, 1.58, 28.59], [1.84, 3.17, 26.03], [2.76, 1.58, 23.5], [1.85, 3.23, 20.99]], "relaxed_positions_A": [[2.75, 1.58, 7.42], [-1.36, 3.95, 7.38], [0.0, 1.61, 7.38], [1.36, 3.95, 7.38], [-0.0, 3.17, 9.51], [4.12, 0.79, 9.58], [2.75, 3.17, 9.58], [1.37, 0.79, 9.58], [2.75, 4.76, 11.83], [1.37, 2.38, 11.83], [0.0, 4.76, 11.83], [4.12, 2.38, 11.83], [2.75, 1.58, 14.02], [-1.37, 3.96, 14.07], [0.0, 1.59, 14.07], [1.37, 3.96, 14.07], [0.0, 3.17, 16.42], [4.13, 0.82, 16.29], [2.73, 3.16, 16.29], [1.39, 0.78, 16.29], [2.75, 4.75, 18.44], [1.33, 2.28, 18.61], [2.85, 0.0, 18.6], [4.06, 2.46, 18.61], [-0.91, 4.76, 30.99], [0.01, 3.17, 28.57], [1.85, 0.0, 26.0], [0.01, 3.18, 23.47], [-0.93, 4.74, 20.99], [-0.91, 1.59, 30.99], [-2.74, 4.76, 28.57], [-0.9, 1.59, 26.0], [-2.73, 4.76, 23.53], [-0.86, 1.58, 20.99], [1.84, 3.17, 30.99], [2.76, 1.59, 28.57], [1.85, 3.18, 26.0], [2.76, 1.59, 23.47], [1.84, 3.22, 20.99]], "largest_force_eV_per_A": 0.025}, "run_times": ["structure search with the learned potential PET-MAD and D3 (39 atoms): 65 s on 16 vCPUs (Intel Xeon).", "r²SCAN+rVV10 relaxation of a slab in our DFT code, 3 runs (15 to 39 atoms): 36 to 127 s each on 16 vCPUs (AMD EPYC, Intel Xeon).", "r²SCAN+rVV10 single point of a slab in our DFT code, 3 runs (15 to 39 atoms): 35 to 240 s each on 16 vCPUs (AMD EPYC, Intel Xeon)."]}